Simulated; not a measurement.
{"property": "binding energies and charge levels of a defect pair", "host": "wurtzite GaN", "formula": "GaN", "space_group": "P6_3mc", "defect": "Sc on a site of Ga next to an interstitial N", "symbol": "Sc_Ga–N_i", "method": "The defects' values and the gaps are calculated by DFT, and not measured. The main ones are the hybrid HSE06's, with r²SCAN's beside them where those were obtained. The program is the DFT code, a plane-wave PAW code, at 420 eV, with one mean-value k-point in each supercell. In every functional the cell is held at r²SCAN's lattice, and the host's sites and the distances between them are r²SCAN's. At each charge r²SCAN relaxed many starts in the small cell (sites, bonds made or broken, spins and random moves), and the best of those in the main cell. HSE06 then relaxed the best few at the charges that might be stable, with further starts where a carrier might settle on one atom. Charged cells have Kumagai and Oba's correction (Phys. Rev. B 89, 195205), by our own code, with the static permittivity. Band edges are the perfect crystal's in the same functional, a hybrid's from a coarse mesh plus r²SCAN's change to a fine one, and they aren't shifted to the measured gap. As a check of the size, r²SCAN's lowest structures were relaxed again in the large cell. There is no spin–orbit coupling, dispersion term or vibrational energy. Each run's spin is collinear and fixed. Open shells with no net spin were tried only on dangling bonds in a covalent crystal, or where some moments had turned over by themselves. Holes on separate anions were mostly tried only with parallel spins, so their net spin is undecided.", "known_error": "Against 60 measured levels of pairs, most of them in Si and none a deep one in an oxide, this method's HSE06 missed by 0.09 eV on average and by at most 0.42, so close levels or spins may be in the wrong order, and 14 of the 60 came out metastable or at or beyond a band's edge. Against 18 measured binding energies HSE06 missed by 0.21 eV on average and by at most 0.74, nearly always binding too strongly. Other functionals' values weren't checked against measurements. Levels in wide-gap oxides and nitrides are probably less sure, since they move with the share of exact exchange. The large cell moved about 95% of r²SCAN's levels and bindings by 0.09 eV or less, though it tends to move a layered host's further. Searching 61 defects again, with three times the random moves, found a lower state in HSE06 for 5 of them, by 0.2 to 0.5 eV, and at 7 of 183 stable charges.", "definitions": "The two parts are nearest neighbours of their kinds of site, and an interstitial lies beside its partner or on an atom beside it. A binding energy is the separate parts' energy less the pair's, so it's positive where they attract. At a fixed charge the parts share it in the cheapest way that their counted states allow, which may leave a hole (h⁺) or an electron (e⁻) to the crystal. At a given Fermi level each has its own stable charge, and electrons come and go at that level. A neutral defect is the lowest of its neutral state and its charged ones with their carriers given to the crystal, at the band's edge or self-trapped. Each charge has the lowest sites, shape and spin that were found for it, so a level may join states on unlike sites. Levels are thermodynamic. Stable charges, structures and unlabelled values are HSE06's. A level at or just beyond an edge is of a localised state, and may lie inside the real gap, above all where HSE06's is too narrow. Another functional's values are for the same charges, from its own valence band, and may lie outside its own gap. They're left out where no such state was obtained in it, or its lowest isn't counted. A state isn't counted if a carrier has over 30% of its weight spread on the far half of the atoms, so shallow, hydrogen-like levels are missing, and such a donor or acceptor shows as charged across the gap. Nor is one in which the host breaks down at an extreme charge, by joining its anions with more holes than the parts bring or by further atoms leaving their sites, though most that have a milder charge's shape do count, as do most pairs with v_O at +2. Such states weren't searched in full. A state's energy is its cell's less the perfect cell's, with its electrons exchanged at the valence band's top and no reservoir for its atoms. Its nearest atoms are in Å from its middle. An atom's moment is the spin in its share of the cell, which can be a neighbour's dangling bond's. A small v is a vacancy.", "notes_with_values_in_HSE06_unless_they_name_another_method": [], "band_gap_eV": {"HSE06": 3.2, "r2SCAN": 2.35}, "binding_energies": {"at_fixed_charge": [{"reaction": "Sc_Ga(0) + N_i(+2) → Sc_Ga–N_i(+2)", "binding_eV": {"HSE06": 0.34, "r2SCAN": 0.31, "r2SCAN_in_the_large_cell": 0.33}}, {"reaction": "Sc_Ga(0) + N_i(+1) → Sc_Ga–N_i(+1)", "binding_eV": {"HSE06": 0.16, "r2SCAN": 0.18, "r2SCAN_in_the_large_cell": 0.2}}, {"reaction": "Sc_Ga(0) + N_i(0) → Sc_Ga–N_i(0)", "binding_eV": {"HSE06": 0.77, "r2SCAN": 0.79, "r2SCAN_in_the_large_cell": 0.79}}, {"reaction": "Sc_Ga(0) + N_i(-1) → Sc_Ga–N_i(-1)", "binding_eV": {"HSE06": 0.97, "r2SCAN": 1.0, "r2SCAN_in_the_large_cell": 1.0}}], "by_fermi_level_in_HSE06": [{"fermi_level": "the valence band's top", "reaction": "Sc_Ga(0) + N_i(+3) + e⁻ → Sc_Ga–N_i(+2)", "binding_eV": {"HSE06": 0.32}}, {"fermi_level": "mid-gap", "reaction": "Sc_Ga(0) + N_i(+1) + e⁻ → Sc_Ga–N_i(0)", "binding_eV": {"HSE06": 0.37}}, {"fermi_level": "the conduction band's bottom", "reaction": "Sc_Ga(0) + N_i(-1) → Sc_Ga–N_i(-1)", "binding_eV": {"HSE06": 0.97}}], "between_neutral_defects_in_HSE06": {"binding_eV": {"HSE06": 0.77}, "with_their_carriers_in_the_crystal": []}}, "stable_charges_in_HSE06": [2, 1, 0, -1], "charge_transition_levels": [{"transition": "(+2/+1)", "above_valence_band_eV": {"HSE06": 0.51, "r2SCAN": -0.05, "r2SCAN_in_the_large_cell": -0.03}, "below_conduction_band_in_HSE06_eV": 2.69}, {"transition": "(+1/0)", "above_valence_band_eV": {"HSE06": 1.39, "r2SCAN": 0.87, "r2SCAN_in_the_large_cell": 0.88}, "below_conduction_band_in_HSE06_eV": 1.81}, {"transition": "(0/-1)", "above_valence_band_eV": {"HSE06": 2.4, "r2SCAN": 1.84, "r2SCAN_in_the_large_cell": 1.85}, "below_conduction_band_in_HSE06_eV": 0.79}], "parts_alone": {"Sc_Ga": {"stable_charges_in_HSE06": [0], "charge_transition_levels": []}, "N_i": {"stable_charges_in_HSE06": [3, 2, 1, 0, -1], "charge_transition_levels": [{"transition": "(+3/+2)", "above_valence_band_eV": {"HSE06": 0.02, "r2SCAN": -0.53, "r2SCAN_in_the_large_cell": -0.51}, "below_conduction_band_in_HSE06_eV": 3.18}, {"transition": "(+2/+1)", "above_valence_band_eV": {"HSE06": 0.33, "r2SCAN": -0.17, "r2SCAN_in_the_large_cell": -0.16}, "below_conduction_band_in_HSE06_eV": 2.86}, {"transition": "(+1/0)", "above_valence_band_eV": {"HSE06": 1.99, "r2SCAN": 1.48, "r2SCAN_in_the_large_cell": 1.48}, "below_conduction_band_in_HSE06_eV": 1.2}, {"transition": "(0/-1)", "above_valence_band_eV": {"HSE06": 2.6, "r2SCAN": 2.05, "r2SCAN_in_the_large_cell": 2.05}, "below_conduction_band_in_HSE06_eV": 0.6}]}}, "states": [{"method": "HSE06", "charge": 3, "stable_for_fermi_levels_eV": null, "net_spin_μB": 0, "structure": "One Sc lies 0.94 Å from a 4-fold site of Ga, with 5 N at 2.02 to 2.17 Å and 3 Ga at 2.67 to 2.68 Å. One N lies 0.76 Å from a 4-fold site of N, with 1 N at 1.10 Å and 1 Sc at 2.13 Å. Those two atoms are 2.13 Å apart.", "energy_eV": {"HSE06": 1263.807}, "of_which_Kumagai_Oba_correction_eV": 1.675}, {"method": "HSE06", "charge": 2, "stable_for_fermi_levels_eV": [0.01, 0.51], "net_spin_μB": 1, "structure": "One Sc lies 0.65 Å from a 4-fold site of Ga, with 6 N at 2.01 to 2.40 Å. One N lies 0.67 Å from a 4-fold site of N, with 1 N at 1.17 Å, 1 Ga at 2.04 Å and 1 Sc at 2.36 Å. Those two atoms are 2.36 Å apart. Of the host's other atoms, these have drawn apart: Ga–N from 1.95 to 2.95 Å and Ga–N from 1.95 to 2.56 Å. Its largest moments, in μB, are 0.38 on N and 0.38 on N.", "energy_eV": {"HSE06": 1263.815}, "of_which_Kumagai_Oba_correction_eV": 0.804, "nearest_atoms": ["N 0.15 -0.25 1.14", "Sc -0.15 0.25 -1.14", "N -0.44 0.75 1.15", "N -1.90 -0.75 -1.20", "N -0.14 2.28 -1.18", "N 1.62 -0.75 -1.18", "Ga 1.77 -0.88 2.20", "N -0.13 0.26 -3.54", "Ga -2.11 -0.87 2.23"], "next_state_found": {"method": "HSE06", "higher_by_eV": {"HSE06": 0.06}, "net_spin_μB": 1, "structure": "One Sc lies 0.81 Å from a 4-fold site of Ga, with 5 N at 2.02 to 2.27 Å and 1 Ga at 2.73 Å. One N lies 0.70 Å from a 4-fold site of N, with 1 N at 1.16 Å and 1 Sc at 2.15 Å. Those two atoms are 2.15 Å apart. Of the host's other atoms, these have drawn apart: Ga–N from 1.95 to 2.70 Å. Its largest moments, in μB, are 0.56 on N and 0.23 on N."}}, {"method": "HSE06", "charge": 1, "stable_for_fermi_levels_eV": [0.51, 1.39], "net_spin_μB": 2, "structure": "One Sc lies 0.47 Å from a 4-fold site of Ga, with 6 N at 2.03 to 2.63 Å. One N lies 0.70 Å from a 4-fold site of N, with 1 N at 1.25 Å, 1 Ga at 1.93 Å and 1 Sc at 2.12 Å. Those two atoms are 2.12 Å apart. Of the host's other atoms, these have drawn apart: Ga–N from 1.95 to 2.82 Å. Its largest moments, in μB, are 0.85 on N and 0.73 on N.", "energy_eV": {"HSE06": 1264.323}, "of_which_Kumagai_Oba_correction_eV": 0.243, "nearest_atoms": ["N 0.24 -0.14 1.02", "Sc -0.24 0.14 -1.02", "N -0.76 0.44 1.51", "Ga 1.63 -0.94 2.10", "N -0.28 2.16 -1.24", "N -2.01 -0.83 -1.24", "N 1.51 -0.87 -1.30", "N -0.27 0.16 -3.66", "Ga -0.34 2.27 2.12", "Ga -2.14 -0.84 2.12"], "next_state_found": {"method": "HSE06", "higher_by_eV": {"HSE06": 0.19}, "net_spin_μB": 2, "structure": "One Sc lies on a 4-fold site of Ga, with 5 N at 2.03 to 2.34 Å. One N lies 0.67 Å from a 4-fold site of N, with 1 N at 1.25 Å, 1 Ga at 1.89 Å and 1 Sc at 2.08 Å. Those two atoms are 2.08 Å apart. Of the host's other atoms, these have drawn apart: N–Ga from 1.95 to 2.90 Å. Its largest moments, in μB, are 0.88 on N and 0.68 on N."}}, {"method": "HSE06", "charge": 0, "stable_for_fermi_levels_eV": [1.39, 2.4], "net_spin_μB": 1, "structure": "One Sc lies on a 4-fold site of Ga, with 5 N at 2.01 to 2.15 Å. One N lies 0.75 Å from a 4-fold site of N, with 1 N at 1.33 Å, 1 Ga at 1.84 Å and 1 Sc at 2.01 Å. Those two atoms are 2.01 Å apart. Of the host's other atoms, these have drawn apart: Ga–N from 1.95 to 2.94 Å. Its largest moments, in μB, are 0.60 on N and 0.22 on N.", "energy_eV": {"HSE06": 1265.712}, "of_which_Kumagai_Oba_correction_eV": 0, "nearest_atoms": ["Sc -0.34 0.11 -0.94", "N 0.34 -0.11 0.94", "N -0.89 0.38 1.13", "Ga 1.57 -1.00 1.98", "N -0.33 2.11 -1.43", "N -2.06 -0.92 -1.43", "N 1.42 -0.93 -1.46", "Ga -0.42 2.10 1.91", "N 3.01 0.05 1.25"], "next_state_found": {"method": "HSE06", "higher_by_eV": {"HSE06": 0.08}, "net_spin_μB": 1, "structure": "One Sc lies on a 4-fold site of Ga, with 5 N at 1.99 to 2.12 Å. One N lies 0.79 Å from a 4-fold site of N, with 1 N at 1.33 Å, 1 Ga at 1.82 Å and 1 Sc at 1.99 Å. Those two atoms are 1.99 Å apart. Of the host's other atoms, these have drawn apart: Ga–N from 1.95 to 2.92 Å. Its largest moments, in μB, are 0.61 on N and 0.20 on N."}}, {"method": "HSE06", "charge": -1, "stable_for_fermi_levels_eV": [2.4, 3.2], "net_spin_μB": 0, "structure": "One Sc lies on a 4-fold site of Ga, with 5 N at 1.97 to 2.11 Å. One N lies 0.93 Å from a 4-fold site of N, with 1 N at 1.43 Å, 2 Ga at 1.80 to 2.17 Å and 1 Sc at 1.97 Å. Those two atoms are 1.97 Å apart. Of the host's other atoms, these have drawn apart: Ga–N from 1.95 to 2.88 Å.", "energy_eV": {"HSE06": 1268.115}, "of_which_Kumagai_Oba_correction_eV": 0.086, "nearest_atoms": ["N -0.23 0.96 0.08", "Sc 0.23 -0.96 -0.08", "N 0.75 0.87 -0.97", "Ga -1.68 2.01 0.05", "N -1.50 -1.88 -0.79", "N 0.23 -0.98 2.02", "N 1.98 -1.91 -0.77", "Ga 0.16 0.96 2.21", "Ga 2.04 1.92 -0.12", "N -1.55 1.95 2.00"], "next_state_found": {"method": "HSE06", "higher_by_eV": {"HSE06": 0.23}, "net_spin_μB": 0, "structure": "One Sc lies on a 4-fold site of Ga, with 5 N at 1.89 to 2.14 Å. One N lies 0.84 Å from a 4-fold site of N, with 1 N at 1.42 Å, 1 Ga at 1.78 Å and 1 Sc at 1.89 Å. Those two atoms are 1.89 Å apart. Of the host's other atoms, these have drawn apart: Ga–N from 1.95 to 2.90 Å."}}], "search": {"charges_tried": [-3, -2, -1, 0, 1, 2, 3, 4, 5], "r2SCAN_relaxations_in_the_small_cell": 546, "r2SCAN_relaxations_in_the_main_cell": 75, "HSE06_relaxations": 31}, "host_crystal": {"lattice": "relaxed in r²SCAN", "primitive_cell_Å": ["3.1830 0.0000 0.0000", "-1.5915 2.7566 0.0000", "0.0000 0.0000 5.1833"], "atoms_Å": ["Ga 0.0000 1.8377 0.0001", "Ga 1.5915 0.9189 2.5917", "N 0.0000 1.8377 1.9530", "N 1.5915 0.9189 4.5447"], "static_permittivity_in_r2SCAN_xx_yy_zz": [9.6, 9.6, 10.6], "supercells": {"small": {"atoms": 72, "nearest_image_Å": 9.9}, "main": {"atoms": 156, "nearest_image_Å": 12.6, "matrix": [[3, -1, 1], [-2, -3, 2], [1, -2, -2]], "k_point": [0.23, 0.27, 0.25]}, "large": {"atoms": 312, "nearest_image_Å": 16.4}}}, "run_times": ["search of many r²SCAN relaxations, four at a time, in the small cell, 13 runs (72 to 73 atoms): 738 to 1,703 s each on 16 vCPUs (AMD EPYC).", "r²SCAN relaxation, in the main cell, 76 runs: 49 to 394 s each on 8 vCPUs (AMD EPYC, Intel Xeon).", "HSE06 band edges, in the primitive cell (4 atoms): 11 s on 32 vCPUs (AMD EPYC).", "r²SCAN band edges, in the primitive cell, 2 runs (4 atoms): 6 to 9 s each on 32 vCPUs (AMD EPYC).", "HSE06 relaxation, in the main cell, 32 runs: 6 to 26 s each on one H100.", "r²SCAN relaxation, in the large cell: 58 s on 32 vCPUs (AMD EPYC).", "r²SCAN relaxation, in the large cell, 5 runs: 6 to 11 s each on one H100."]}